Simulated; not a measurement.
{"material": "amorphous SiO₂/largely crystalline HfO₂ with an oxide layer of 75% Sn and 25% Ge", "family": "dipole layers between amorphous silica and largely crystalline hafnia", "design": {"dopant": "Sn", "codopant": "Ge", "share": 25}, "added_cations_1e14_per_cm2": {"Ge": 1.81, "Sn": 5.44}, "method": "Learned potentials made this structure. NEP89 quenched the two films, and PET-MAD relaxed them, and then, with every mass set to 25 u, melted the middle of the stack at 5000 K, held it at 3200 K for 4.5 ps, cooled it to 1400 K in 9 ps and then to 100 K, and relaxed it. r²SCAN at 500 eV (PAW, Γ point, dipole correction) then relaxed it for up to 12 steps, towards 0.12 eV/Å. Atoms tagged 0 stayed where the potentials put them, and those tagged 2 moved as one body. The undoped stacks' and crystalline oxides' values were calculated beforehand in the DFT code, with the same PAW files. A threshold shift is the vacuum step of a blank, which is the same stack with a layer of HfO₂, less this stack's.", "check_against_measurements": "This method missed its check: for six elements, differences between mean shifts were 0.32 V off, where 0.25 was allowed and predicting no change gives 0.44. That supports a large change's direction, and not its size. The other quantities are unchecked. No measured shift was compared for Ge. No measured shift was compared for Sn.", "limits": "There is no silicon channel, gate metal or fixed charge, and the layer was put at the interface by hand. The potentials have no explicit long-range electrostatics. PET-MAD's energies favour large dipoles more than r²SCAN's do, so it probably exaggerates differences between layers. The slab's free faces can set its gap. The melt's height is fixed by an assumed volume for each oxide, which the added thickness mostly repeats.", "note": "This is one small glass. Its step scatters from glass to glass by 0.6 to 1.2 V, depending on the layer, so only the mean of many is a prediction. A state's shares are as the DFT code divides it among the atoms, and another division would give other shares.", "zero_of_the_shifts": "The blank only adds HfO₂ to HfO₂, which should shift nothing, yet its vacuum step lies 0.26 ± 0.05 V from that of the stack with no layer, for an unknown cause. So the zero of these shifts is unsure by about that much, and those from the blank were mostly more negative than the measured ones.", "threshold_shift_of_all_cells_V": {"mean": 0.03, "standard_error": 0.074, "cells": 123, "mean_from_the_stack_with_no_layer": 0.295}, "r2SCAN": {"vacuum_step_hafnia_less_silica_eV": -0.347, "slab_gap_eV": 2.362, "highest_filled_state_shares": {"O": 0.96, "Si": 0.0, "Hf": 0.04, "Sn": 0.0, "Ge": 0.0}, "lowest_empty_state_shares": {"O": 0.56, "Si": 0.07, "Hf": 0.02, "Sn": 0.34, "Ge": 0.01}, "threshold_shift_V": -1.005, "largest_force_left_eV_per_angstrom": 0.12, "dopants": {"Ge": {"effective_coordination_number": 3.97, "oxygen_bond_angstrom": 1.756, "share_of_its_oxygens_on_Si": 0.38, "share_of_its_oxygens_on_Hf": 0.5}, "Sn": {"effective_coordination_number": 4.85, "oxygen_bond_angstrom": 2.018, "share_of_its_oxygens_on_Si": 0.41, "share_of_its_oxygens_on_Hf": 0.59}}, "Si_O_Si_bridges": 41, "oxygens_on_one_Si": 14, "O_O_bonds": 0}, "structure_from_the_learned_potentials": {"cell_angstrom": [10.5, 10.5, 29.0], "elements": "O O O O Si O O Si O Si O Si O O O O O Si Si O O Si Si Si O Si O O O Si O O O Si Si O O O Si O Si O O Si O Si O O Si O O O O O Si O O O O O O Si O Si Si O O O Si O O Si O O Hf O O O O O Hf O Hf Hf O O O Hf Hf O Hf Hf O O Hf Hf O O O O O O O O O Hf O O Hf Hf O O O O O O O Hf O O O Hf Hf Hf O Hf Hf O O O Hf O O O Hf O O O Hf O Hf O Hf O O Sn O O O Ge O O Sn O O O O Sn O O Sn O O Sn Ge O O Sn", "tags": "111010101100111010101010011111110101000001110000000000011001110011110001112212122212112122222111111122121221212212112121112111222212211221112122111111111111111111111111", "positions_angstrom": [[3.003, 8.552, 9.436], [7.418, 7.711, 9.854], [0.657, 6.348, 12.742], [5.884, 2.443, 5.45], [0.238, 0.261, 10.54], [0.564, 1.267, 5.365], [6.794, 0.224, 12.437], [8.22, 1.629, 8.25], [8.967, 6.048, 9.248], [3.857, 5.35, 10.355], [4.979, 0.571, 7.216], [3.121, 4.092, 7.633], [4.693, 9.405, 12.03], [0.532, 9.503, 9.566], [10.207, 10.338, 13.873], [8.508, 2.124, 5.211], [2.59, 5.602, 11.32], [9.2, 8.319, 5.827], [1.454, 8.298, 9.008], [8.0, 7.351, 5.221], [5.604, 0.587, 9.981], [5.835, 0.018, 8.469], [7.69, 7.967, 14.899], [1.862, 1.843, 8.727], [3.276, 1.653, 5.581], [4.39, 7.844, 8.979], [8.353, 2.191, 9.755], [3.188, 5.008, 8.93], [7.527, 4.987, 11.081], [1.251, 10.2, 13.172], [0.129, 4.595, 10.87], [0.94, 6.998, 9.898], [7.012, 6.582, 7.498], [8.118, 6.42, 10.618], [3.934, 6.487, 6.12], [1.31, 0.444, 11.753], [9.583, 1.3, 7.447], [5.411, 6.386, 5.426], [4.66, 1.943, 6.4], [0.157, 7.94, 5.178], [6.974, 6.236, 5.897], [9.304, 0.146, 11.243], [3.044, 2.05, 9.843], [9.571, 6.518, 13.164], [1.915, 0.639, 7.636], [9.534, 1.0, 5.844], [1.792, 3.168, 7.765], [2.84, 7.321, 5.261], [8.152, 7.243, 8.459], [7.395, 0.229, 8.062], [2.162, 9.77, 5.375], [4.149, 7.168, 7.562], [7.429, 4.682, 5.579], [3.195, 5.057, 6.345], [1.643, 8.293, 5.758], [4.544, 1.538, 12.048], [4.764, 6.678, 10.088], [9.048, 9.944, 5.576], [7.467, 2.858, 7.492], [9.255, 7.615, 14.324], [4.541, 3.975, 10.891], [5.465, 0.268, 11.573], [4.41, 3.12, 7.489], [1.981, 0.748, 5.99], [3.623, 2.66, 11.249], [0.532, 1.61, 9.652], [5.506, 8.954, 8.659], [2.595, 2.971, 12.463], [7.337, 3.072, 5.884], [9.196, 7.953, 7.43], [1.437, 8.235, 7.355], [1.04, 5.916, 11.114], [8.898, 5.159, 13.62], [0.707, 8.458, 20.182], [2.266, 0.504, 23.394], [0.513, 6.903, 23.818], [3.87, 8.765, 14.904], [2.269, 9.751, 21.81], [7.542, 8.512, 20.184], [5.766, 9.758, 21.806], [9.265, 0.506, 23.392], [5.766, 7.231, 22.007], [9.396, 1.702, 19.748], [5.766, 0.508, 23.39], [7.92, 3.074, 20.185], [9.674, 2.927, 18.151], [5.766, 1.981, 22.0], [5.917, 2.079, 16.075], [7.517, 8.345, 22.29], [7.516, 4.463, 23.763], [5.765, 5.758, 23.395], [0.517, 3.091, 22.292], [4.017, 4.462, 23.767], [7.661, 1.659, 14.795], [2.724, 10.132, 16.183], [1.959, 4.669, 19.772], [4.32, 0.874, 15.655], [3.689, 3.299, 20.13], [2.378, 3.043, 15.669], [0.648, 0.447, 16.41], [0.516, 4.461, 23.763], [9.266, 7.226, 21.997], [10.194, 3.176, 15.489], [7.519, 6.905, 23.817], [5.121, 5.979, 17.119], [7.517, 3.095, 22.289], [2.266, 7.224, 22.004], [7.782, 5.516, 18.441], [4.015, 8.343, 22.294], [8.545, 3.512, 14.66], [7.516, 9.713, 23.765], [0.514, 9.71, 23.761], [5.72, 8.717, 18.151], [2.266, 1.974, 22.002], [2.524, 0.973, 17.892], [4.135, 0.334, 19.878], [4.014, 6.904, 23.822], [3.311, 4.677, 16.738], [9.267, 1.977, 22.002], [7.448, 6.828, 15.98], [2.023, 3.65, 18.013], [9.389, 9.098, 19.517], [4.015, 3.094, 22.292], [9.146, 4.61, 19.557], [0.282, 5.682, 19.51], [2.268, 9.808, 19.641], [2.265, 5.754, 23.395], [5.765, 4.509, 21.808], [4.015, 1.654, 23.818], [4.017, 9.712, 23.767], [0.805, 2.391, 16.908], [7.515, 1.655, 23.816], [9.263, 9.754, 21.807], [0.324, 0.306, 19.474], [4.067, 1.992, 18.708], [9.267, 4.504, 21.806], [0.516, 1.652, 23.821], [3.773, 8.295, 20.166], [6.116, 10.028, 19.536], [2.835, 8.882, 17.813], [9.266, 5.757, 23.389], [2.463, 5.893, 15.478], [0.517, 8.34, 22.289], [2.268, 4.503, 21.811], [8.876, 2.654, 12.688], [4.222, 7.488, 18.386], [8.087, 0.282, 19.294], [8.051, 9.478, 15.368], [1.32, 8.618, 15.514], [6.836, 5.551, 16.997], [7.175, 4.012, 16.134], [1.662, 8.689, 12.88], [2.337, 7.349, 14.2], [4.744, 3.303, 17.252], [5.073, 3.124, 14.576], [2.246, 0.499, 14.187], [3.989, 6.893, 13.128], [3.386, 2.218, 14.14], [0.427, 3.184, 20.259], [3.045, 5.881, 18.504], [8.547, 0.683, 13.043], [9.571, 8.67, 17.641], [8.916, 7.113, 11.822], [10.007, 9.391, 15.876], [4.863, 8.351, 13.437], [5.848, 1.148, 18.062], [6.562, 8.023, 13.753], [8.941, 3.602, 10.934]]}, "structure_after_r2SCAN": {"cell_angstrom": [10.5, 10.5, 29.0], "elements": "O O O O Si O O Si O Si O Si O O O O O Si Si O O Si Si Si O Si O O O Si O O O Si Si O O O Si O Si O O Si O Si O O Si O O O O O Si O O O O O O Si O Si Si O O O Si O O Si O O Hf O O O O O Hf O Hf Hf O O O Hf Hf O Hf Hf O O Hf Hf O O O O O O O O O Hf O O Hf Hf O O O O O O O Hf O O O Hf Hf Hf O Hf Hf O O O Hf O O O Hf O O O Hf O Hf O Hf O O Sn O O O Ge O O Sn O O O O Sn O O Sn O O Sn Ge O O Sn", "tags": "111010101100111010101010011111110101000001110000000000011001110011110001112212122212112122222111111122121221212212112121112111222212211221112122111111111111111111111111", "positions_angstrom": [[3.082, 8.573, 9.427], [7.502, 7.671, 9.899], [0.939, 6.399, 12.647], [5.884, 2.443, 5.45], [0.36, 0.236, 10.548], [0.564, 1.267, 5.365], [7.014, 0.603, 12.42], [8.22, 1.629, 8.25], [9.037, 6.037, 9.165], [4.012, 5.331, 10.287], [4.979, 0.571, 7.216], [3.121, 4.092, 7.633], [5.104, 9.439, 11.951], [0.604, 9.492, 9.551], [10.653, 10.476, 13.806], [8.508, 2.124, 5.211], [2.815, 5.638, 11.307], [9.2, 8.319, 5.827], [1.534, 8.295, 8.997], [8.0, 7.351, 5.221], [5.692, 0.66, 9.947], [5.835, 0.018, 8.469], [8.135, 8.139, 14.76], [1.862, 1.843, 8.727], [3.276, 1.653, 5.581], [4.453, 7.841, 8.967], [8.406, 2.186, 9.754], [3.21, 5.006, 8.924], [7.79, 4.954, 11.126], [1.659, 10.269, 13.066], [0.353, 4.584, 10.791], [1.08, 6.965, 9.842], [7.012, 6.582, 7.498], [8.311, 6.394, 10.604], [3.934, 6.487, 6.12], [1.56, 0.453, 11.622], [9.583, 1.3, 7.447], [5.411, 6.386, 5.426], [4.66, 1.943, 6.4], [0.157, 7.94, 5.178], [6.974, 6.236, 5.897], [9.473, 0.08, 11.324], [3.087, 2.037, 9.796], [9.884, 6.613, 13.069], [1.915, 0.639, 7.636], [9.534, 1.0, 5.844], [1.792, 3.168, 7.765], [2.84, 7.321, 5.261], [8.152, 7.243, 8.459], [7.395, 0.229, 8.062], [2.162, 9.77, 5.375], [4.149, 7.168, 7.562], [7.429, 4.682, 5.579], [3.195, 5.057, 6.345], [1.643, 8.293, 5.758], [4.664, 1.559, 11.992], [4.905, 6.653, 10.001], [9.048, 9.944, 5.576], [7.467, 2.858, 7.492], [9.675, 7.775, 14.178], [4.699, 3.933, 10.738], [5.716, 0.376, 11.548], [4.41, 3.12, 7.489], [1.981, 0.748, 5.99], [3.737, 2.666, 11.158], [0.542, 1.62, 9.661], [5.569, 8.951, 8.661], [2.81, 3.05, 12.418], [7.337, 3.072, 5.884], [9.196, 7.953, 7.43], [1.437, 8.235, 7.355], [1.259, 5.904, 11.062], [9.196, 5.294, 13.595], [1.298, 8.584, 19.973], [2.883, 0.617, 23.197], [1.13, 7.016, 23.621], [4.329, 8.823, 14.8], [2.886, 9.864, 21.613], [8.13, 8.62, 19.98], [6.384, 9.871, 21.609], [9.882, 0.619, 23.195], [6.383, 7.344, 21.81], [9.969, 1.832, 19.591], [6.383, 0.621, 23.194], [8.511, 3.206, 19.998], [10.237, 3.076, 17.99], [6.383, 2.094, 21.804], [6.392, 2.19, 15.932], [8.134, 8.458, 22.093], [8.134, 4.576, 23.566], [6.382, 5.871, 23.198], [1.134, 3.204, 22.095], [4.634, 4.575, 23.57], [8.14, 1.765, 14.777], [3.218, 10.245, 16.048], [2.54, 4.794, 19.596], [4.803, 0.969, 15.472], [4.291, 3.426, 19.943], [2.898, 3.143, 15.527], [1.156, 0.582, 16.274], [1.133, 4.574, 23.566], [9.884, 7.339, 21.8], [10.741, 3.306, 15.341], [8.136, 7.018, 23.62], [5.655, 6.102, 16.911], [8.134, 3.208, 22.092], [2.883, 7.337, 21.807], [8.347, 5.658, 18.266], [4.632, 8.456, 22.097], [9.065, 3.6, 14.567], [8.133, 9.826, 23.568], [1.132, 9.823, 23.564], [6.28, 8.836, 17.938], [2.883, 2.087, 21.806], [3.065, 1.081, 17.738], [4.723, 0.455, 19.7], [4.631, 7.017, 23.625], [3.857, 4.789, 16.556], [9.884, 2.09, 21.806], [7.934, 7.066, 15.9], [2.592, 3.775, 17.844], [9.96, 9.236, 19.353], [4.632, 3.207, 22.095], [9.736, 4.743, 19.367], [0.869, 5.806, 19.302], [2.835, 9.936, 19.472], [2.882, 5.867, 23.199], [6.382, 4.622, 21.611], [4.632, 1.767, 23.621], [4.634, 9.825, 23.57], [1.348, 2.527, 16.774], [8.132, 1.768, 23.619], [9.88, 9.867, 21.61], [0.897, 0.435, 19.286], [4.622, 2.102, 18.55], [9.884, 4.616, 21.609], [1.133, 1.765, 23.624], [4.398, 8.418, 19.969], [6.687, 10.126, 19.346], [3.384, 8.984, 17.642], [9.883, 5.87, 23.192], [2.88, 5.985, 15.353], [1.134, 8.453, 22.092], [2.885, 4.616, 21.614], [9.282, 2.656, 12.635], [4.787, 7.607, 18.193], [8.649, 0.417, 19.151], [8.504, 9.694, 15.104], [1.784, 8.733, 15.401], [7.38, 5.701, 16.84], [7.684, 4.165, 15.978], [2.05, 8.746, 12.773], [2.76, 7.442, 14.098], [5.282, 3.429, 17.105], [5.515, 3.236, 14.408], [2.718, 0.555, 14.018], [4.41, 6.939, 13.027], [3.84, 2.299, 13.988], [1.035, 3.306, 20.06], [3.626, 5.995, 18.322], [8.819, 0.694, 13.122], [10.012, 8.85, 17.447], [9.195, 7.135, 11.714], [10.494, 9.551, 15.714], [5.29, 8.388, 13.348], [6.4, 1.249, 17.851], [7.006, 8.138, 13.612], [9.184, 3.559, 10.879]]}, "run_times": ["melt and quench of 2 cells with the learned potential PET-MAD, 64 runs (168 atoms): 3,478 to 8,667 s each on 4 vCPUs (AMD EPYC).", "r²SCAN relaxation, 128 runs (168 atoms): 98 to 833 s each on 16 vCPUs (AMD EPYC, Intel Xeon).", "HSE06 single point, 4 runs (168 atoms): 520 to 907 s each on 16 vCPUs (AMD EPYC, Intel Xeon)."]}